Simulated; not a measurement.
{"series": "decomposition of an adsorbed fragment, as the crystal changes (reaction: SiH₃* → SiH₂* + H*; face: (001)-2×1; cover of the other sites: none; site: neighbouring atoms of two dimers in one row; other atom's group: H)", "what_changes": "the crystal", "about": "These values are gathered from the members' own records, and the series may have further members that aren't given here. A pair of members is compared in the methods that have both. The methods disagree on it if two put it in opposite orders, each by more than any stated margin, and it's otherwise too close to tell if one is within that margin. Signs are counted likewise. A percentage is null where the mean size is within the margin. Agreement between methods doesn't show that they're right.", "quantities": [{"quantity": "the barrier from the lowest earlier minimum on the surface to the saddle, in eV", "methods_and_checks": ["Plane-wave PAW DFT on slabs in the DFT code, with no zero-point terms. A learned potential proposed the structures, r²SCAN+rVV10 converged them, and any other method is a single point on those. This sort of step missed our check against measurements. Against a barrier that we estimated from the measured lifetime of SiH₃ on Si(001) and an assumed prefactor, with zero-point terms added and the lowest of our mechanisms, r²SCAN+rVV10 was 0.34 eV too low (36% of its size). On the same structures the error was 0.34 eV (37%) in HSE06-D3(BJ), 0.53 eV (56%) in rev-vdW-DF2, 0.40 eV (43%) in RPBE. RPBE has no dispersion term, so can put a state that dispersion binds, as it does a large adsorbed molecule, far too high. The methods' agreement is therefore also counted without it."], "members": [{"member": "Ge, at neighbouring atoms of two dimers in one row (Ge–SiH₃ and Ge–H)", "note": "Its own record lists a doubt.", "r²SCAN+rVV10": 0.6, "HSE06-D3(BJ)": 0.62, "rev-vdW-DF2": 0.65, "RPBE": 0.76}, {"member": "Si, at neighbouring atoms of two dimers in one row (Si–SiH₃ and Si–H)", "note": "Its own record lists a doubt.", "r²SCAN+rVV10": 0.63, "HSE06-D3(BJ)": 0.63, "rev-vdW-DF2": 0.45, "RPBE": 0.58}], "agreement": {"margin": 0.03, "all methods but RPBE": {"on_each_member's_sign": {"agree": 2, "disagree": 0}, "on_each_pair's_order": {"agree": 0, "disagree": 0, "too_close_to_tell": 1}}, "all methods": {"on_each_member's_sign": {"agree": 2, "disagree": 0}, "on_each_pair's_order": {"agree": 0, "disagree": 0, "too_close_to_tell": 1}}, "HSE06-D3(BJ) against r²SCAN+rVV10": {"on_each_member's_sign": {"agree": 2, "disagree": 0}, "on_each_pair's_order": {"agree": 0, "disagree": 0, "too_close_to_tell": 1}, "mean_difference": 0.01, "mean_absolute_difference_as_percent_of_the_mean_size": 1.6, "mean_absolute_difference_in_changes_between_members_as_percent_of_their_mean_size": 66.7}, "rev-vdW-DF2 against r²SCAN+rVV10": {"on_each_member's_sign": {"agree": 2, "disagree": 0}, "on_each_pair's_order": {"agree": 0, "disagree": 0, "too_close_to_tell": 1}, "mean_difference": -0.065, "mean_absolute_difference_as_percent_of_the_mean_size": 18.7, "mean_absolute_difference_in_changes_between_members_as_percent_of_their_mean_size": 766.7}, "RPBE against r²SCAN+rVV10": {"on_each_member's_sign": {"agree": 2, "disagree": 0}, "on_each_pair's_order": {"agree": 0, "disagree": 0, "too_close_to_tell": 1}, "mean_difference": 0.055, "mean_absolute_difference_as_percent_of_the_mean_size": 17.1, "mean_absolute_difference_in_changes_between_members_as_percent_of_their_mean_size": 700.0}}}, {"quantity": "the largest rise on the whole way from the reactants to the products, any desorption included, in eV", "methods_and_checks": ["Plane-wave PAW DFT on slabs in the DFT code, with no zero-point terms. A learned potential proposed the structures, r²SCAN+rVV10 converged them, and any other method is a single point on those. This sort of step missed our check against measurements. Against a barrier that we estimated from the measured lifetime of SiH₃ on Si(001) and an assumed prefactor, with zero-point terms added and the lowest of our mechanisms, r²SCAN+rVV10 was 0.34 eV too low (36% of its size). On the same structures the error was 0.34 eV (37%) in HSE06-D3(BJ), 0.53 eV (56%) in rev-vdW-DF2, 0.40 eV (43%) in RPBE. RPBE has no dispersion term, so can put a state that dispersion binds, as it does a large adsorbed molecule, far too high. The methods' agreement is therefore also counted without it."], "members": [{"member": "Ge, at neighbouring atoms of two dimers in one row (Ge–SiH₃ and Ge–H)", "note": "Its own record lists a doubt.", "r²SCAN+rVV10": 0.6, "HSE06-D3(BJ)": 0.62, "rev-vdW-DF2": 0.65, "RPBE": 0.76}, {"member": "Si, at neighbouring atoms of two dimers in one row (Si–SiH₃ and Si–H)", "note": "Its own record lists a doubt.", "r²SCAN+rVV10": 0.63, "HSE06-D3(BJ)": 0.63, "rev-vdW-DF2": 0.45, "RPBE": 0.58}], "agreement": {"margin": 0.03, "all methods but RPBE": {"on_each_member's_sign": {"agree": 2, "disagree": 0}, "on_each_pair's_order": {"agree": 0, "disagree": 0, "too_close_to_tell": 1}}, "all methods": {"on_each_member's_sign": {"agree": 2, "disagree": 0}, "on_each_pair's_order": {"agree": 0, "disagree": 0, "too_close_to_tell": 1}}, "HSE06-D3(BJ) against r²SCAN+rVV10": {"on_each_member's_sign": {"agree": 2, "disagree": 0}, "on_each_pair's_order": {"agree": 0, "disagree": 0, "too_close_to_tell": 1}, "mean_difference": 0.01, "mean_absolute_difference_as_percent_of_the_mean_size": 1.6, "mean_absolute_difference_in_changes_between_members_as_percent_of_their_mean_size": 66.7}, "rev-vdW-DF2 against r²SCAN+rVV10": {"on_each_member's_sign": {"agree": 2, "disagree": 0}, "on_each_pair's_order": {"agree": 0, "disagree": 0, "too_close_to_tell": 1}, "mean_difference": -0.065, "mean_absolute_difference_as_percent_of_the_mean_size": 18.7, "mean_absolute_difference_in_changes_between_members_as_percent_of_their_mean_size": 766.7}, "RPBE against r²SCAN+rVV10": {"on_each_member's_sign": {"agree": 2, "disagree": 0}, "on_each_pair's_order": {"agree": 0, "disagree": 0, "too_close_to_tell": 1}, "mean_difference": 0.055, "mean_absolute_difference_as_percent_of_the_mean_size": 17.1, "mean_absolute_difference_in_changes_between_members_as_percent_of_their_mean_size": 700.0}}}, {"quantity": "the reaction energy, in eV", "methods_and_checks": ["Plane-wave PAW DFT on slabs in the DFT code, with no zero-point terms. A learned potential proposed the structures, r²SCAN+rVV10 converged them, and any other method is a single point on those. This sort of step missed our check against measurements. Against a barrier that we estimated from the measured lifetime of SiH₃ on Si(001) and an assumed prefactor, with zero-point terms added and the lowest of our mechanisms, r²SCAN+rVV10 was 0.34 eV too low (36% of its size). On the same structures the error was 0.34 eV (37%) in HSE06-D3(BJ), 0.53 eV (56%) in rev-vdW-DF2, 0.40 eV (43%) in RPBE. RPBE has no dispersion term, so can put a state that dispersion binds, as it does a large adsorbed molecule, far too high. The methods' agreement is therefore also counted without it."], "members": [{"member": "Ge, at neighbouring atoms of two dimers in one row (Ge–SiH₃ and Ge–H)", "note": "Its own record lists a doubt.", "r²SCAN+rVV10": -0.2, "HSE06-D3(BJ)": -0.14, "rev-vdW-DF2": 0.0, "RPBE": 0.09}, {"member": "Si, at neighbouring atoms of two dimers in one row (Si–SiH₃ and Si–H)", "note": "Its own record lists a doubt.", "r²SCAN+rVV10": -0.93, "HSE06-D3(BJ)": -0.87, "rev-vdW-DF2": -0.91, "RPBE": -0.85}], "agreement": {"margin": 0.03, "all methods but RPBE": {"on_each_member's_sign": {"agree": 1, "disagree": 0, "too_close_to_tell": 1}, "on_each_pair's_order": {"agree": 1, "disagree": 0}}, "all methods": {"on_each_member's_sign": {"agree": 1, "disagree": 1}, "on_each_pair's_order": {"agree": 1, "disagree": 0}}, "HSE06-D3(BJ) against r²SCAN+rVV10": {"on_each_member's_sign": {"agree": 2, "disagree": 0}, "on_each_pair's_order": {"agree": 1, "disagree": 0}, "mean_difference": 0.06, "mean_absolute_difference_as_percent_of_the_mean_size": 10.6, "mean_absolute_difference_in_changes_between_members_as_percent_of_their_mean_size": 0.0}, "rev-vdW-DF2 against r²SCAN+rVV10": {"on_each_member's_sign": {"agree": 1, "disagree": 0, "too_close_to_tell": 1}, "on_each_pair's_order": {"agree": 1, "disagree": 0}, "mean_difference": 0.11, "mean_absolute_difference_as_percent_of_the_mean_size": 19.5, "mean_absolute_difference_in_changes_between_members_as_percent_of_their_mean_size": 24.7}, "RPBE against r²SCAN+rVV10": {"on_each_member's_sign": {"agree": 1, "disagree": 1}, "on_each_pair's_order": {"agree": 1, "disagree": 0}, "mean_difference": 0.185, "mean_absolute_difference_as_percent_of_the_mean_size": 32.7, "mean_absolute_difference_in_changes_between_members_as_percent_of_their_mean_size": 28.8}}}]}